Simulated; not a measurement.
{"title": "Selective deposition: the packing of a layer of aniline on amorphous HfO₂ with 6.7 F per nm²", "series": [{"series": "Selective deposition: a layer of aniline on each surface", "what_changes": "the surface"}, {"series": "Selective deposition: a layer of each inhibitor on amorphous HfO₂ with 6.7 F per nm²", "what_changes": "the inhibitor"}], "layer": "a layer of whole aniline molecules", "equation": "aniline → aniline*", "notation": "A star marks what is bound to the surface.", "method": {"slab": "The slab was cut from a glass that the learned potential PET-MAD-S 1.6 quenched from the melt, and that r²SCAN+rVV10 relaxed to zero stress. Its lower part is held, and carries three split water molecules. That potential placed the water, and annealed the slab, and r²SCAN+rVV10 then chose among several forms. The top's F atoms took the places of the hydroxyls from four split water molecules. For this record DFT relaxed all but the 49 held atoms of the slab's 97 (Hf₂₈H₆O₅₅F₈), in a periodic cell of 11.05 by 10.82 Å at 92° (1.19 nm²) that is 32.5 Å high.", "dft": "Plane-wave PAW DFT, with a cutoff of 570 eV (around which the plane waves fade out), the Γ point alone, Gaussian smearing of 0.01 eV and a dipole correction. Each gas is one molecule in a box, at the same cutoff. Structures were converged on r²SCAN+rVV10's own forces, nearly always to 0.04 eV/Å, and to 0.1 unless a doubt says otherwise, by our optimiser, in which a learned potential only chooses the next point. Each energy is then a single point with a search for lower electronic states, magnetic ones included. The values in HSE06-D3(BJ), optB88-vdW, rev-vdW-DF2 and ωB97M-V are such single points on r²SCAN+rVV10's structures, and not those methods' own minima or saddles.", "form": "Its form is the adsorbed molecule's, with no further reaction. Our rule on r²SCAN+rVV10's rates picked it as the likeliest to last, of the forms that were calculated.", "search": "Molecules were added one at a time, from 501 starts in all, which the potential PET-MAD (PET-MAD-S 1.6, learned from r²SCAN without spin), with D3(BJ) added, relaxed and ranked. The molecules could change their sites, and evenly spaced starts were tried too. The best were also annealed from 450 K with a second learned potential. At each listed coverage DFT took a few steps from the best few of each search, and relaxed the lowest. A lower packing may exist."}, "known_errors": ["This method's transition states missed our check against measurements: r²SCAN+rVV10 put 18 of 19, mostly of small molecules on silicon and metals, lower against the gas than experiments do, and was off by 0.38 eV on average (76% of their mean size, or 3.7 decades in a rate at 250 °C), and rev-vdW-DF2 by 0.30 eV (59%). A second check judged r²SCAN+rVV10's mean errors by pass marks that we fixed beforehand. Its measurements are mostly of small molecules, and its desorptions mostly of weakly bound ones, near 200 K. The 55 free-energy barriers to desorption from metals were 22% off, mostly too high, which passes, but is no better than guessing one value for all (rev-vdW-DF2 was 30% off, mostly too low, and misses). Without Au and Ag r²SCAN+rVV10's error is 32%, which would miss. The 31 on bare oxides and graphite were 18% off, which passes (rev-vdW-DF2 was 29% off, and misses). The 20 prefactors of desorption were 1.5 decades off, mostly too high, which only just passes, but is no better than guessing one value for all. The 16 free-energy barriers to a first reaction on metals were 26% off, mostly too low, which misses (rev-vdW-DF2 was 26% off, mostly too low, and misses). The 14 free-energy barriers to a layer's decomposition on metals were 51% off, mostly too high, which misses, and is no better than guessing one value for all (rev-vdW-DF2 was 50% off, and misses). The worst was four times too high, in a perfect layer that left its fragments no free site, and 3 more layers gave no value. The 10 chances that a precursor reacts at a collision were 4.2 decades off, too high in 8, which misses, and is no better than guessing one value for all (rev-vdW-DF2 was 4.0 decades off, too high in 8, and misses). About half of those references are our estimates from the dose that saturates a face, whereas the calculation is for its best site. The 12 chances that H₂ or CH₄ reacts at a collision with a metal were 1.6 decades off, too high in 12, which passes (rev-vdW-DF2 was 1.0 decades off, too high in 10, and passes). The 43 full layers' densities were 27% off, which misses. On metals the outcome was right for 42 of 43 molecules that react on heating, and 18 of 27 that leave whole, which misses. Another 5 of its slowest cases hadn't ended. No rate was checked for a precursor of Mo, Ru or Hf, on a native oxide, or for any precursor on a layer.", "Of 30 random early layers that were searched again, twice as hard and from another seed, 28 (nine on conductors) were compared in r²SCAN+rVV10, as the other two had since been given another form. The full layer's count changed in 10 (36%), by one molecule in seven and by two in three, so its density is rough. At the same coverage the mean energy of adding moved by 0.05 eV on average (4% of its mean size), either way. The first molecule's moved by over 0.1 eV in five, and by 0.69 eV (32%) at most.", "This is one patch of 1.2 nm² of one glass, whose sites differ from each other and from other patches'.", "Every molecule takes one form, that of the first on the clean face, and counts only if it lies about as close to the face as that. Later reactions, such as further bonds to the face or cross-links, are left out, as are the barriers to adding each molecule. The cell holds a whole number of molecules, so the density comes in steps of 0.84 per nm². A real layer has disorder and gaps that so small a cell can't show.", "Energies are electronic ones, extrapolated to no smearing, with no zero-point, thermal or entropy terms and no spin–orbit coupling. They hold for this slab and coverage, and the slab's size wasn't varied for this case.", "These are calculated steps on ideal slabs, and no forecast of whether or where a film grows, even where the methods agree. A rule that we built on such steps called 22 of 50 published cases of selective deposition rightly (44%), where always saying “no selectivity” gets 25.", "The fluorinated HfO₂ slab isn't in its lowest form. The values here count from the slab as it was prepared, unless they say otherwise."], "coverages": {"about": "An energy of adding is the equation's, for each molecule that was added since the row before, and is negative where that is favourable. Heights are those of each molecule's top atom above the clean face's four highest heavy atoms. The hidden share and the widest opening (a circle's diameter) are of the molecules' van der Waals spheres, seen from straight above. The spacing is the mean distance to the nearest molecule's foot. Charges are Bader's, for each molecule's largest fragment. All but the energies are r²SCAN+rVV10's.", "in_order": [{"molecules": 0, "per_nm2": 0.0, "dipole_e_Å": -0.4, "levels_from_the_vacuum_eV": {"highest_filled": -7.09, "lowest_empty": -2.74}}, {"molecules": 1, "per_nm2": 0.8, "energy_of_adding_eV": {"r²SCAN+rVV10": -1.55, "rev-vdW-DF2": -1.36, "optB88-vdW": -1.51, "HSE06-D3(BJ)": -1.63, "ωB97M-V": -1.56}, "bonds_to_the_face": {"N–Hf": {"for_each_molecule": 1.0, "mean_Å": 2.37}}, "heights_Å": [3.8], "spacing_Å": 10.8, "hidden_share": 0.3, "widest_opening_Å": 8.0, "charge_e": 0.12, "dipole_e_Å": -0.08, "levels_from_the_vacuum_eV": {"highest_filled": -6.21, "lowest_empty": -2.26}}, {"molecules": 2, "per_nm2": 1.7, "bonds_to_the_face": {"N–Hf": {"for_each_molecule": 1.0, "mean_Å": 2.43}}, "heights_Å": [1.8, 4.1], "spacing_Å": 3.7, "hidden_share": 0.52, "widest_opening_Å": 5.3, "charge_e": 0.09, "dipole_e_Å": 0.42, "levels_from_the_vacuum_eV": {"highest_filled": -5.87, "lowest_empty": -1.55}}, {"molecules": 3, "per_nm2": 2.5, "bonds_to_the_face": {"N–Hf": {"for_each_molecule": 1.0, "mean_Å": 2.45}}, "heights_Å": [1.6, 4.0, 4.2], "spacing_Å": 4.4, "hidden_share": 0.73, "widest_opening_Å": 3.7, "charge_e": 0.09, "dipole_e_Å": 0.79, "levels_from_the_vacuum_eV": {"highest_filled": -5.34, "lowest_empty": -1.62}}, {"molecules": 4, "per_nm2": 3.3, "is": "the full layer", "bonds_to_the_face": {"N–Hf": {"for_each_molecule": 1.0, "mean_Å": 2.47}}, "heights_Å": [2.3, 4.2, 4.3, 4.5], "spacing_Å": 4.1, "hidden_share": 0.93, "widest_opening_Å": 1.8, "charge_e": 0.08, "dipole_e_Å": 0.84, "levels_from_the_vacuum_eV": {"highest_filled": -5.29, "lowest_empty": -1.52}}, {"molecules": 5, "per_nm2": 4.2, "is": "one more than the full layer", "bonds_to_the_face": {"N–Hf": {"for_each_molecule": 0.8, "mean_Å": 2.45}}, "hydrogen_bonds": {"its N–H to the face's O": {"for_each_molecule": 0.6, "mean_Å": 2.21}}, "heights_Å": [4.2, 4.6, 4.7, 5.8, 6.3], "spacing_Å": 3.4, "hidden_share": 0.95, "widest_opening_Å": 0.7, "charge_e": 0.06, "dipole_e_Å": 0.59, "levels_from_the_vacuum_eV": {"highest_filled": -4.95, "lowest_empty": -1.21}}]}, "full_layer": {"criterion": "By our own criterion the layer is full once further molecules would each gain over 0.5 eV less than the first, on average. That is the least limit that we use.", "molecules": 4, "per_nm2": 3.3, "count_by_each_method_among_the_listed_coverages": {"r²SCAN+rVV10": 4, "rev-vdW-DF2": 4, "optB88-vdW": 4, "HSE06-D3(BJ)": 4, "ωB97M-V": 4}}, "values": [{"quantity": "the energy of adding the first molecule", "eV": {"r²SCAN+rVV10": -1.55, "rev-vdW-DF2": -1.36, "optB88-vdW": -1.51, "HSE06-D3(BJ)": -1.63, "ωB97M-V": -1.56}, "agreement": "The slab's 5 methods with dispersion agree on the sign, and span 0.27 eV, or 17% of r²SCAN+rVV10's value."}, {"quantity": "the mean energy of adding a molecule, up to the full layer", "eV": {"r²SCAN+rVV10": -1.43, "rev-vdW-DF2": -1.22, "optB88-vdW": -1.46, "HSE06-D3(BJ)": -1.5, "ωB97M-V": -1.53}, "agreement": "The slab's 5 methods with dispersion agree on the sign, and span 0.31 eV, or 22% of r²SCAN+rVV10's value."}], "desorption": {"about": "Rates are by transition-state theory, from each named method's energies on r²SCAN+rVV10's structures, with a value for each temperature. The spread is the range of the methods' logarithms. rev-vdW-DF2 and optB88-vdW are close kin, so their agreement shows little. Gases are ideal, with their translation, rigid rotation, symmetry number and spin. Calculated vibrations are r²SCAN+rVV10's harmonic ones, of the whole molecule and of the surface's light atoms that it engages. A small imaginary one counts as real, and any under 50 cm⁻¹ is raised to that. Every site is taken to cover 0.2 nm², to match the calculated one, to ignore its neighbours and to trap each molecule that strikes it while it's empty. Desorption follows from that by detailed balance. “At once” marks a constant over kT/h, about 10¹³ s⁻¹, where this theory fails and no spread is given. Tunnelling, other conformers and a weakly bound molecule's free gliding are left out, so the spread isn't the whole error. These are single steps on an ideal face, and not rates of growth. The rates below, of a molecule alone and from the full layer, both take the vibrations of a lone molecule on the clean face.", "celsius": [150, 250, 350, 450], "log10_per_second_alone": {"r²SCAN+rVV10": [0.7, 3.9, 6.1, 7.7], "rev-vdW-DF2": [3.0, 5.8, 7.6, 9.0], "optB88-vdW": [1.2, 4.3, 6.4, 7.9], "HSE06-D3(BJ)": [-0.3, 3.1, 5.4, 7.1], "ωB97M-V": [0.5, 3.8, 6.0, 7.6], "spread": [3.3, 2.7, 2.2, 1.9]}}, "structure": {"about": "The full layer as r²SCAN+rVV10 relaxed it, in Å, without the hydrogens on carbon. The vacuum lies along +z.", "cell_in_the_plane": [[11.05, 0.0], [-0.3, 10.82]], "molecules": ["N 4.56 1.48 18.40; C 5.64 1.44 19.32; C 6.18 2.63 19.81; C 7.28 2.58 20.66; C 7.85 1.37 21.01; C 7.30 0.18 20.53; C 6.19 0.22 19.69; H 3.98 2.31 18.52; H 3.98 0.65 18.44", "N 5.33 7.40 18.45; C 6.63 7.48 19.00; C 6.96 6.75 20.14; C 8.26 6.80 20.64; C 9.23 7.58 20.01; C 8.90 8.30 18.87; C 7.60 8.25 18.36; H 5.10 8.20 17.87; H 4.60 7.30 19.15", "N 8.24 1.58 17.27; C 9.43 2.16 17.82; C 10.58 1.38 17.93; C 11.70 1.90 18.57; C 11.68 3.17 19.11; C 10.54 3.96 18.98; C 9.42 3.46 18.31; H 7.57 2.33 17.08; H 7.80 1.01 17.99", "N 0.86 6.76 17.80; C 1.42 7.47 18.89; C 1.44 8.87 18.91; C 2.04 9.53 19.96; C 2.65 8.84 21.00; C 2.63 7.45 20.99; C 2.01 6.77 19.94; H -0.08 7.06 17.56; H 0.82 5.76 17.98"], "atoms_of_the_face_that_they_are_bonded_to": "Hf 4.66 5.60 16.85; Hf 7.83 0.28 15.24; Hf 4.65 1.61 15.95; Hf 1.86 6.86 15.53"}, "run_times": ["search for a layer's packing with the learned potential PET-MAD and D3(BJ), 7 runs (111 to 195 atoms): 302 to 788 s each on 32 vCPUs (Intel Xeon).", "r²SCAN+rVV10 relaxation, with the learned potential PET-MAD choosing the steps, 3 runs (97 to 139 atoms): 44 to 306 s each on 16 vCPUs (Intel Xeon).", "r²SCAN+rVV10 single point, with a search for lower electronic states, 9 runs (97 to 181 atoms): 122 to 776 s each on 16 vCPUs (AMD EPYC, Intel Xeon).", "anneals by molecular dynamics, and relaxations with a learned potential, and not DFT, 6 runs (111 to 181 atoms): 46 to 166 s each on one shared H100.", "r²SCAN+rVV10 start of a relaxation, with the learned potential PET-MAD choosing the steps, 30 runs (111 to 181 atoms): 58 to 367 s each on 16 vCPUs (AMD EPYC, Intel Xeon).", "r²SCAN+rVV10 relaxation of a molecule in the DFT code, with the learned potential PET-MAD choosing the steps (14 atoms): 29 s on 8 vCPUs (AMD EPYC).", "r²SCAN+rVV10 single point of a molecule in the DFT code, with a search for lower electronic states (14 atoms): 42 s on 8 vCPUs (AMD EPYC).", "search for a layer's weakest molecule with the learned potential PET-MAD and D3(BJ) (153 atoms): 153 s on 16 vCPUs (AMD EPYC).", "rev-vdW-DF2 single point, with a search for lower electronic states, 6 runs (97 to 167 atoms): 89 to 271 s each on 16 vCPUs (AMD EPYC, Intel Xeon).", "optB88-vdW single point, with a search for lower electronic states, 6 runs (97 to 167 atoms): 69 to 381 s each on 16 vCPUs (AMD EPYC, Intel Xeon).", "HSE06-D3(BJ) single point, with a search for lower electronic states, 6 runs (97 to 167 atoms): 515 to 1,787 s each on 16 vCPUs (AMD EPYC, Intel Xeon).", "ωB97M-V single point, with a search for lower electronic states, 6 runs (97 to 167 atoms): 1,770 to 4,470 s each on 16 vCPUs (AMD EPYC, Intel Xeon).", "rev-vdW-DF2 single point of a molecule in the DFT code, with a search for lower electronic states (14 atoms): 124 s on 8 vCPUs (Intel Xeon).", "optB88-vdW single point of a molecule in the DFT code, with a search for lower electronic states (14 atoms): 134 s on 8 vCPUs (Intel Xeon).", "HSE06-D3(BJ) single point of a molecule in the DFT code, with a search for lower electronic states (14 atoms): 30 s on 8 vCPUs (AMD EPYC).", "ωB97M-V single point of a molecule in the DFT code, with a search for lower electronic states (14 atoms): 204 s on 8 vCPUs (Intel Xeon)."]}